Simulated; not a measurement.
{"formula": "CaMgZn2O4", "space_group": "I-42m", "property": "relaxed structure and formation energy", "method": {"name": "r²SCAN", "program": "dft", "known_error": "On oxides and halides in our tests, it missed measured formation enthalpies by 0.07 eV per atom and volumes by 1% on average. Its competing phases and elements may have used any of our builds. Put on one zero, their energies agreed within 0.13 meV per atom in nine of ten, but about one magnetic run in fifty ended in another state."}, "notes": ["A learned potential took the relaxation's first steps, and DFT finished it. No distortion of lower symmetry was looked for, except any that an order of spins or orbitals brings, so the crystal may be unstable against one.", "The hull is built from a list of measured and predicted phases of these elements, in the same method. Most of those were relaxed by a learned potential and then loosely by DFT, which in a few left the potential's cell as it was.", "The formation energy is relative to fcc Ca, hcp Mg, hcp Zn and O₂ molecules.", "Our list of phases has no other structure of this formula, so none was compared.", "The gap of an oxide of Zn, Cd, In or tetravalent Sn in r²SCAN is often half the real one."], "values": {"formation_energy_eV_per_atom": -2.251, "energy_above_hull_meV_per_atom": 115, "cohesive_energy_eV_per_atom": 4.51, "band_gap_eV": 2.46, "gap_is_direct": false, "least_direct_gap_eV": 2.51, "density_g_per_cm3": 4.18, "volume_Å3_per_atom": 12.88, "magnetic_order": "none", "dimensions_of_bonding": 3, "is_polar": false, "nearest_neighbours_Å": {"Mg–O": 1.96, "Zn–O": 2.0, "Ca–O": 2.22}, "neighbours": {"Ca": "4 O at 2.22 Å [CaO₄ tetrahedron, angles 106 to 116°]", "Mg": "4 O at 1.96 Å [MgO₄ tetrahedron]", "Zn": "4 O at 2.00 Å [ZnO₄ tetrahedron, angles 104 to 121°]", "O": "1 Mg at 1.96 Å, 2 Zn at 2.00 Å and 1 Ca at 2.22 Å"}, "shortest_distances_of_other_pairs_Å": {"Ca–Zn": 3.26, "Mg–Zn": 3.26, "Ca–Mg": 3.46, "Zn–Zn": 3.46}, "lowest_mixture_of_other_formulas": [{"formula": "ZnO", "space_group": "P6_3mc", "share_of_atoms": 0.5, "formation_energy_eV_per_atom": -1.636, "structure_is_from": "the Materials Project"}, {"formula": "CaO", "space_group": "Fm-3m", "share_of_atoms": 0.25, "formation_energy_eV_per_atom": -3.219, "structure_is_from": "the Materials Project"}, {"formula": "MgO", "space_group": "Fm-3m", "share_of_atoms": 0.25, "formation_energy_eV_per_atom": -2.973, "structure_is_from": "the Materials Project"}], "energy_above_that_mixture_meV_per_atom": 115}, "structure": {"cell": {"a": 4.887, "c": 8.63}, "sites": [["Ca", "2a", 0, 0, 0], ["Mg", "2b", 0, 0, 0.5], ["Zn", "4d", 0, 0.5, 0.25], ["O", "8i", 0.227, 0.227, 0.3643]], "relaxed_in": "r²SCAN", "before_relaxation": {"source": "a calculated one from the Alexandria database", "space_group": "I-42m", "cell": {"a": 4.911, "c": 8.937}, "sites": [["Ca", "2a", 0, 0, 0], ["Mg", "2b", 0, 0, 0.5], ["Zn", "4d", 0, 0.5, 0.25], ["O", "8i", 0.228, 0.228, 0.3662]]}}, "notes_on_the_results": {"notes": ["Through its 4 O, Ca shares corners with 4 Mg and 8 Zn. Through its 4 O, Mg shares corners with 4 Ca and 8 Zn. Through its 4 O, Zn shares corners with 4 Ca, 4 Mg and 4 Zn (Zn–O–Zn 120°).", "No moments survive from a start with parallel spins.", "The band gap is indirect, from the zone-boundary point k = (0.5, 0.5, 0) to Γ. The least direct gap lies at Γ. Here k is in the reciprocal axes of the conventional cell."]}, "run_times": {"relaxation_and_ground_state": ["The learned potential PET-MAD, first guess at the structure, which DFT may not use (8 atoms): 18 s on 4 vCPUs (AMD EPYC).", "r²SCAN single point, 2 runs (8 atoms): 9 s (5×5×5 k-mesh, spin-polarised) and 10 s (432 k-points) on 4 vCPUs (AMD EPYC).", "r²SCAN relaxation (8 atoms, 5×5×5 k-mesh, 7 steps): 14 s on 4 vCPUs (AMD EPYC).", "r²SCAN single point with band energies, 2 runs (8 atoms, 5×5×5 k-mesh): 7 s (bands at 7 k-points) and 13 s (bands at 70 k-points) on 4 vCPUs (AMD EPYC).", "Together these used 4.7 vCPU-minutes."]}}